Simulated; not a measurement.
{"formula": "MgCu4Zn8", "space_group": "I4/mmm", "property": "optical response and colour of a metal", "method": {"name": "r²SCAN", "program": "dft", "known_error": "In our tests on 21 metals, its reflectance near 633 nm missed the measured one by 4 percentage points in the median, but by 19 to 28 in copper, TiN and AuAl₂, and in an earlier test by 38 in VN."}, "notes": ["The spectrum is that of independent particles, without local fields or spin–orbit coupling. The free electrons' damping isn't calculated, but taken as 0.1 eV. The transitions between bands are smeared by 0.1 eV, and their lifetimes, which would smooth peaks and dips, are left out.", "A reflectance is a flat surface's at normal incidence, and the colour is that of its mirror reflection in daylight. They and ε are means over polarisations. The film is free-standing and has that mean ε, and the sunlight is AM1.5G. The sphere is far smaller than the wavelength, and a value for a range is a mean over photon energy.", "r²SCAN puts the filled d bands of Cu too high, so any transitions from them begin too low, in a true metal by some tenths of an eV.", "The lowest plasmon is taken as the first energy at which ε₁ rises through zero with an ε₂ under 2, or under 5 if that zero is sharp. The strongest peak of energy loss can lie far higher. Over 8 eV ε₁ often grazes zero, so the plasmon can be many eV wide, and another zero could have counted. Its energy hasn't been tested against measurement."], "structure": {"cell": {"a": 8.545, "c": 4.924}, "sites": [["Mg", "2a", 0, 0, 0], ["Cu", "8f", 0.25, 0.25, 0.25], ["Zn", "8i", 0.3451, 0, 0], ["Zn", "8j", 0.283, 0.5, 0]], "relaxed_in": "r²SCAN", "starting_structure": "a calculated one from the Alexandria database"}, "values": {"unscreened_plasma_energy_of_free_electrons_eV": 5.1, "polarisation_of_plasmon_and_onset": "none, as they are those of the mean ε", "lowest_plasmon_eV": 12.55, "interband_onset_eV": null, "reflectance_percent": {"450 nm": 73, "550 nm": 79, "633 nm": 79, "650 nm": 79}, "permittivity_at_633_nm": {"ε1": -28, "ε2": 26}, "interband_ε2": {"0.5 eV": 110, "0.75 eV": 93, "1 eV": 97, "1.25 eV": 62, "1.5 eV": 50, "2 eV": 25, "3 eV": 9.9, "5 eV": 4.0}, "plasmonic_quality_−ε1/ε2_at_633_nm": 1.1, "colour_CIELAB": {"L*": 91, "a*": -1, "b*": 4, "C*": 4}, "sunlight_absorbed_by_an_opaque_piece_percent": 22, "daylight_through_a_10_nm_film_percent": 16, "width_of_hyperbolic_range_eV": 0.0, "absorption_of_a_small_sphere_in_water_um2_per_um3": {"400 to 700 nm": 10, "700 to 1350 nm": 2.0}, "mean_interband_ε2_from_800_to_2500_nm": 81}, "ground_state": {"method": "r²SCAN", "program": "dft", "energy_above_hull_meV_per_atom": 22, "magnetic_order": "none"}, "notes_on_the_results": {"notes": ["With the transitions between bands, the lowest plasmon lies at 12.55 eV, where the mean ε₁ rises through zero and ε₂, with the free electrons' part, is 0.97.", "The mean ε₂ of the transitions between bands is already over 1 at 0.3 eV, the lowest energy that is looked at, so no onset is given. A clear window, in which it stays under 1 just above the plasmon, is looked for only where the plasmon lies under 5 eV.", "At 633 nm, depending on the polarisation, it reflects 77% across c and 82% along c, a contrast of 5 points.", "The absorption of a small sphere of it in water has no strong, clear peak between 0.5 and 5 eV, but rises to 117 μm² per μm³ by 5 eV. The sphere's plasmon needs ε₁ near −3.5 and a small ε₂.", "From 0.62 eV to 0.95 eV, ε₁ is negative for one polarisation and positive for another. But to count as hyperbolic it has to be larger in size than ε₂ in both, and no such range is 0.05 eV wide. Within that stretch it comes nearest at 0.69 eV, where ε is −26 + 109i across c and 18 + 76i along c."]}, "run_times": {"this_property": ["r²SCAN single point with independent-particle optics (13 atoms, 320 k-points, 80-point k-mesh for the optics, 148 bands, k·p interpolation between the k-points): 1.9 min on 4 vCPUs (AMD EPYC)."]}}